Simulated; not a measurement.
{"formula": "LaYZn2As2O2", "space_group": "P4mm", "property": "Seebeck coefficient against doping and temperature", "of": {"carriers": "holes"}, "method": {"name": "Boltzmann equation at a constant relaxation time, on HSE06's bands with spin–orbit coupling, as our own script fitted them to its levels and r²SCAN's", "program": "The DFT code and BoltzTraP2 26.3.1", "known_error": "In our only tests with gaps over 1 eV in r²SCAN, on three oxides and TiCoSb, whose gaps reach 2.2 eV, it fell short of all 14 measured coefficients, typically by a third. Our checks add no k-points between the lines that a note describes, so a value can occasionally be off by several times what they show, above all where many bands cross near an edge, as in a supercell."}, "notes": ["Each mass is that of one parabolic band with as many holes and the same conductivity or Seebeck coefficient.", "The values without an axis are for grains of all orientations side by side.", "While one sign of carrier conducts, the coefficient depends on how the relaxation time changes with energy, and not on its length. The second set of values has scattering in proportion to the density of states, which in doped crystals missed measurements by more, nearly always falling short, and sometimes had the wrong sign.", "Doping only moves the Fermi level in the static crystal's bands, which is crude at 10²¹ per cm³. Phonon drag and polarons are left out, and whether the crystal can be so doped or so heated isn't calculated.", "The remaining notes are on the crystal's structure and ground state.", "The gap in r²SCAN is typically 20 to 30% too narrow, by our tests."], "values": {"net_doping_per_cm3": [1e+18, 1e+19, 1e+20, 1e+21], "seebeck_coefficient_microvolt_per_K": {"300 K": [456, 274, 148, 49], "600 K": [613, 418, 238, 88], "900 K": [681, 483, 291, 118]}, "seebeck_coefficient_with_scattering_by_density_of_states_microvolt_per_K": {"300 K": [347, 161, 54, 34], "600 K": [486, 292, 135, 65], "900 K": [577, 381, 204, 91]}, "seebeck_coefficient_by_axis_microvolt_per_K": {"a": {"300 K": [457, 274, 149, 50], "600 K": [616, 420, 240, 91], "900 K": [684, 487, 294, 120]}, "c": {"300 K": [450, 265, 128, 4], "600 K": [573, 377, 193, 19], "900 K": [621, 424, 229, 42]}}, "conductivity_over_relaxation_time_1e18_per_ohm_m_s": {"300 K": [0.06, 0.58, 5.3, 47], "600 K": [0.052, 0.52, 5.1, 46], "900 K": [0.049, 0.49, 4.9, 45]}, "conductivity_over_relaxation_time_by_axis_1e18_per_ohm_m_s": {"a": {"300 K": [0.083, 0.8, 7.3, 68], "600 K": [0.074, 0.73, 7.1, 67], "900 K": [0.07, 0.7, 6.9, 66]}, "c": {"300 K": [0.014, 0.14, 1.1, 5.1], "600 K": [0.01, 0.1, 0.91, 4.4], "900 K": [0.0076, 0.075, 0.7, 3.7]}}, "undoped_seebeck_coefficient_microvolt_per_K": {"900 K": -178}, "undoped_seebeck_coefficient_with_scattering_by_density_of_states_microvolt_per_K": {"900 K": -544}, "undoped_seebeck_coefficient_by_axis_microvolt_per_K": {"a": {"900 K": -152}, "c": {"900 K": -496}}, "undoped_conductivity_over_relaxation_time_1e18_per_ohm_m_s": {"900 K": 0.00071}, "undoped_conductivity_over_relaxation_time_by_axis_1e18_per_ohm_m_s": {"a": {"900 K": 0.00099}, "c": {"900 K": 0.00017}}, "undoped_carriers_of_each_sign_per_cm3": {"900 K": 5800000000000000.0}, "fermi_level_below_the_valence_band_top_eV": {"300 K": [-0.06, 0.0, 0.09, 0.28], "600 K": [-0.2, -0.08, 0.05, 0.27], "900 K": [-0.38, -0.2, -0.01, 0.25]}, "conductivity_mass_in_electron_masses": {"300 K": [0.47, 0.49, 0.54, 0.6], "600 K": [0.54, 0.54, 0.56, 0.61], "900 K": [0.57, 0.57, 0.58, 0.62]}, "seebeck_mass_in_electron_masses": {"300 K": [0.75, 0.82, 1.3, 1.6], "600 K": [1.3, 1.3, 1.4, 1.6], "900 K": [1.4, 1.4, 1.5, 1.5]}, "highest_power_factor_over_relaxation_time_1e10_W_per_m_K2_s": {"300 K": 14, "600 K": 41, "900 K": 66}, "doping_at_that_power_factor_per_cm3": {"300 K": 3e+20, "600 K": 5e+20, "900 K": 6e+20}, "seebeck_coefficient_at_that_power_factor_microvolt_per_K": {"300 K": 94, "600 K": 130, "900 K": 151}, "with_a_coefficient_of_at_least_100_microvolt_per_K": {"highest_power_factor_over_relaxation_time_1e10_W_per_m_K2_s": {"300 K": 14}, "doping_at_that_power_factor_per_cm3": {"300 K": 3e+20}, "seebeck_coefficient_at_that_power_factor_microvolt_per_K": {"300 K": 101}}, "gap_of_these_bands_eV": 1.49}, "structure": {"cell": {"a": 4.014, "c": 9.005}, "sites": [["La", "1a", 0, 0, 0], ["Y", "1b", 0.5, 0.5, 0.2555], ["Zn", "2c", 0.5, 0, 0.6294], ["As", "1a", 0, 0, 0.456], ["As", "1b", 0.5, 0.5, 0.8042], ["O", "2c", 0.5, 0, 0.1415]], "relaxed_in": "r²SCAN", "starting_structure": "a calculated one from the Open Quantum Materials Database"}, "ground_state": {"method": "r²SCAN", "program": "dft", "energy_above_hull_meV_per_atom": 10, "magnetic_order": "none"}, "notes_on_the_results": {"notes": ["The bands are r²SCAN's, corrected by a fit to HSE06's own levels at 65 k-points. Near the edges the fit misses a point that is left out of it by about 5 meV, on average.", "The bands have a gap of 1.49 eV, against a gap of 1.05 eV in r²SCAN with spin–orbit coupling. HSE06 places f bands only roughly, so these results would be unreliable if the narrow f bands of La lay near a band edge, which this calculation doesn't tell.", "Within 0.3 eV of their top, the valence bands have maxima at Γ (one valley) and at Γ (one valley, 0.18 eV lower).", "The sums count the calculated bands' states within 1.2 eV of the band edges, with BoltzTraP2's limit on the Fermi function's argument (fd._FD_XMAX) set to 60. For the second set, our script finds the mean squared velocity at each energy in bins of 0.005 meV, on up to eight randomly shifted k-meshes.", "BoltzTraP2 interpolated the bands from 838 k-points that symmetry leaves distinct, and misses further points near the edges by about 1 meV. The crystal's lattice planes lie up to 9.0 Å apart, so each k-point near a band edge was put on a line of 16 across the zone, at right angles to those planes. As a check, the sums were repeated with lines of half as many, and with a Fourier series that is smoother from one line to the next, each time with other random shifts. That changes the given tables of Seebeck coefficients and conductivities by 1% or less, with a coefficient's size taken as at least 86 μV/K and at most 500.", "The undoped values hang on the gap, and the coefficient above all on the assumption that electrons and holes have the same relaxation time. At 900 K they hold only for a perfect crystal, since a real one's defects can outnumber so few carriers. At 300 and 600 K so few carriers cross the gap that they aren't given.", "The highest power factor is sought among the dopings of 10¹⁷ to 10²¹ per cm³ that give the coefficient the carriers' own sign, and leave the Fermi level within 0.5 eV of the gap. At 300 K its coefficient is under 100 μV/K in size, so the carriers' own conduction of heat would leave a poor thermoelectric."]}, "run_times": {"this_property": ["r²SCAN+SOC single point with band energies, 3 runs (8 atoms, 64 k-points): from 13 s (bands at 40 k-points) to 24 s (bands at 130 k-points) on 16 vCPUs (AMD EPYC), summing to 57 s.", "r²SCAN+SOC single point with band energies, 4 runs (8 atoms, 64 k-points): from 20 s (bands at 10 k-points) to 30 s (bands at 22 k-points) on 4 vCPUs (AMD EPYC), summing to 94 s.", "Gaussian-process model of a hybrid's correction to the bands, 4 runs: 1 to 2 s each on 4 vCPUs (Intel Xeon), summing to 6 s.", "HSE06+SOC single point with band energies, 3 runs (8 atoms, 32 k-points, light settings): from 64 s (bands at 17 k-points) to 90 s (bands at 21 k-points) on 16 vCPUs (AMD EPYC), summing to 3.8 min.", "r²SCAN+SOC single point with band energies, 4 runs (8 atoms, 64 k-points): from 28 s (bands at 141 k-points) to 34 s (bands at 142 k-points) on 16 vCPUs (Intel Xeon), summing to 2.1 min.", "BoltzTraP2, band interpolation and Boltzmann transport, 3 runs (8 atoms, 14 bands): from 29 s to 45 s (both of those: 838 irreducible k-points) on 4 vCPUs (AMD EPYC), summing to 1.8 min.", "BoltzTraP2, band interpolation and search for valleys (8 atoms, 14 bands, 278 irreducible k-points): 20 s on 4 vCPUs (AMD EPYC).", "Together these used 2.1 vCPU-hours."]}}